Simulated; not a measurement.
{"material": "amorphous SiO₂/largely crystalline HfO₂ with an oxide layer of 75% Sn and 25% Tm", "family": "dipole layers between amorphous silica and largely crystalline hafnia", "design": {"dopant": "Sn", "codopant": "Tm", "share": 25}, "added_cations_1e14_per_cm2": {"Sn": 5.44, "Tm": 1.81}, "method": "Learned potentials made this structure. NEP89 quenched the two films, and PET-MAD relaxed them, and then, with every mass set to 25 u, melted the middle of the stack at 5000 K, held it at 3200 K for 4.5 ps, cooled it to 1400 K in 9 ps and then to 100 K, and relaxed it. r²SCAN in our DFT code at 500 eV (PAW, Γ point, dipole correction) then relaxed it for up to 12 steps, towards 0.12 eV/Å. Atoms tagged 0 stayed where the potentials put them, and those tagged 2 moved as one body. The undoped stacks' and crystalline oxides' values were calculated beforehand in our DFT code, with the same PAW files. A threshold shift is the vacuum step of a blank, which is the same stack with a layer of HfO₂, less this stack's. The learned potential is poor for open 4f shells, so it melted Lu in place of Tm, and only the DFT relaxation tells the two apart. There Tm is trivalent, with its 4f electrons held in the core, so their levels are left out of the gap.", "check_against_measurements": "This method missed its check: for six elements, differences between mean shifts were 0.32 V off, where 0.25 was allowed and predicting no change gives 0.44. That supports a large change's direction, and not its size. The other quantities are unchecked. No measured shift was compared for Sn. No measured shift was compared for Tm.", "limits": "There is no silicon channel, gate metal or fixed charge, and the layer was put at the interface by hand. The potentials have no explicit long-range electrostatics. PET-MAD's energies favour large dipoles more than r²SCAN's do, so it probably exaggerates differences between layers. The slab's free faces can set its gap. The melt's height is fixed by an assumed volume for each oxide, which the added thickness mostly repeats.", "note": "This is one small glass. Its step scatters from glass to glass by 0.6 to 1.2 V, depending on the layer, so only the mean of many is a prediction. A state's shares are as our DFT code divides it among the atoms, and another division would give other shares.", "caution": "Some of these results are doubtful; see the notes after them.", "zero_of_the_shifts": "The blank only adds HfO₂ to HfO₂, which should shift nothing, yet its vacuum step lies 0.26 ± 0.05 V from that of the stack with no layer, for an unknown cause. So the zero of these shifts is unsure by about that much, and those from the blank were mostly more negative than the measured ones. This layer's mean shift is negative from the blank and positive from the stack with no layer, so the calculation doesn't show which way it moves a threshold.", "threshold_shift_of_all_cells_V": {"mean": -0.07, "standard_error": 0.075, "cells": 117, "mean_from_the_stack_with_no_layer": 0.19}, "r2SCAN": {"vacuum_step_hafnia_less_silica_eV": -1.907, "slab_gap_eV": 2.88, "highest_filled_state_shares": {"O": 0.95, "Si": 0.01, "Hf": 0.03, "Sn": 0.01, "Tm": 0.0}, "lowest_empty_state_shares": {"O": 0.56, "Si": 0.03, "Hf": 0.03, "Sn": 0.37, "Tm": 0.01}, "threshold_shift_V": 0.082, "largest_force_left_eV_per_angstrom": 0.069, "dopants": {"Sn": {"effective_coordination_number": 4.82, "oxygen_bond_angstrom": 2.029, "share_of_its_oxygens_on_Si": 0.32, "share_of_its_oxygens_on_Hf": 0.72}, "Tm": {"effective_coordination_number": 4.18, "oxygen_bond_angstrom": 2.136, "share_of_its_oxygens_on_Si": 0.89, "share_of_its_oxygens_on_Hf": 0.33}}, "Si_O_Si_bridges": 39, "oxygens_on_one_Si": 18, "O_O_bonds": 0}, "structure_from_the_learned_potentials": {"cell_angstrom": [10.5, 10.5, 29.0], "elements": "O Si O O O O O O Si Si O O O Si O O O Si O O Si O O O Si Si O Si Si Si Si O O O O O O Si Si O Si O Si O O O O O Si Si O O O Si O O O Si O O Si O Si O O Si Si O O O O O Hf O O O Hf O O O O O O O O O Hf O Hf O O O O O O O Hf O O O O O Hf O Hf O O O Hf O Hf Hf Hf O O O Hf O Hf Hf O O O Hf Hf O Hf O Hf O O Hf O O O Hf O Hf Hf Hf O Hf O O O O O O O O Sn Sn O Sn Sn O O O Tm Sn O Tm O Sn O O O", "tags": "11000011000111110101000110110001100010001001010111000100100101010110100021211122221122221212212211122111121222221212111121122122212211111212211111111111111111111111111", "positions_angstrom": [[8.61, 2.935, 11.622], [0.63, 1.412, 9.148], [7.84, 9.416, 5.552], [8.157, 5.403, 7.341], [1.144, 0.239, 5.799], [3.814, 4.537, 5.539], [6.92, 8.437, 9.929], [6.95, 0.754, 9.56], [5.002, 1.686, 6.074], [2.759, 5.348, 6.502], [5.724, 2.92, 5.328], [5.861, 1.304, 12.463], [4.78, 9.89, 10.167], [1.97, 1.652, 11.778], [8.626, 7.521, 11.695], [6.78, 9.496, 12.233], [7.448, 3.324, 8.85], [1.383, 4.521, 12.7], [1.737, 1.59, 7.921], [3.595, 1.316, 11.925], [8.158, 5.497, 5.714], [0.932, 2.723, 5.601], [3.029, 6.828, 5.92], [9.169, 4.918, 9.765], [9.874, 8.538, 11.563], [9.995, 9.21, 8.604], [10.196, 8.484, 10.007], [9.698, 3.803, 10.846], [6.322, 9.556, 6.118], [4.019, 7.942, 6.536], [8.679, 4.283, 8.392], [0.833, 2.854, 16.66], [0.076, 4.782, 11.787], [1.177, 5.092, 6.401], [6.14, 9.698, 7.736], [0.122, 8.522, 5.556], [3.638, 8.492, 12.687], [4.744, 5.787, 8.398], [5.435, 4.437, 5.783], [9.903, 0.354, 8.654], [7.15, 8.085, 11.504], [5.652, 0.36, 5.458], [0.051, 3.935, 6.179], [6.258, 7.032, 12.478], [9.838, 3.474, 7.573], [5.243, 2.596, 10.161], [8.956, 8.503, 7.592], [1.545, 0.882, 10.406], [5.238, 0.839, 16.716], [6.288, 2.184, 8.982], [4.578, 7.365, 7.973], [5.369, 8.294, 5.704], [9.338, 4.465, 5.225], [6.602, 7.373, 14.161], [8.583, 6.984, 5.314], [2.973, 9.179, 6.446], [0.02, 2.729, 9.884], [1.333, 9.26, 6.403], [5.412, 1.902, 7.62], [5.044, 5.726, 9.959], [9.041, 8.372, 5.97], [2.006, 1.007, 18.565], [1.845, 1.586, 6.301], [8.294, 2.589, 16.466], [5.596, 4.886, 7.345], [4.9, 2.421, 11.741], [6.159, 9.787, 9.336], [3.397, 1.702, 5.892], [5.765, 8.683, 14.666], [3.217, 5.222, 8.085], [0.969, 8.95, 7.959], [6.674, 5.241, 5.084], [6.566, 7.747, 23.489], [3.999, 1.844, 16.533], [0.022, 6.009, 23.863], [4.158, 5.946, 20.25], [2.578, 2.875, 17.572], [1.19, 9.162, 19.002], [2.464, 9.505, 23.91], [5.269, 9.496, 23.859], [2.782, 4.25, 22.086], [0.063, 4.26, 21.899], [9.87, 2.455, 20.084], [9.297, 6.079, 20.234], [2.464, 5.999, 23.904], [8.038, 0.75, 22.098], [6.564, 0.748, 23.486], [7.71, 9.501, 23.916], [0.277, 4.418, 19.878], [0.069, 0.752, 21.902], [9.525, 9.553, 15.699], [0.014, 2.512, 23.853], [2.788, 0.75, 22.095], [8.998, 0.986, 14.128], [5.319, 7.742, 21.901], [8.041, 7.755, 22.105], [5.592, 7.758, 19.708], [1.269, 6.301, 19.559], [6.928, 4.219, 18.238], [5.312, 4.246, 21.893], [2.458, 2.504, 23.905], [0.496, 8.327, 12.699], [0.098, 0.583, 19.523], [8.179, 7.587, 14.318], [5.982, 0.798, 19.988], [0.071, 7.766, 21.91], [4.223, 4.298, 18.176], [8.035, 4.256, 22.093], [3.902, 5.999, 22.376], [7.705, 2.501, 23.904], [9.153, 6.005, 22.389], [1.314, 4.253, 23.483], [0.097, 10.167, 13.824], [5.318, 0.743, 21.898], [7.118, 2.453, 20.113], [5.267, 5.992, 23.855], [5.007, 7.718, 16.278], [9.219, 0.765, 18.119], [10.362, 7.803, 19.707], [7.973, 5.931, 18.41], [5.263, 2.5, 23.852], [9.496, 4.369, 18.383], [9.338, 7.57, 17.975], [1.32, 7.755, 23.493], [1.315, 0.754, 23.487], [1.624, 9.399, 14.794], [3.904, 9.5, 22.381], [7.71, 5.998, 23.914], [9.148, 2.505, 22.379], [9.514, 9.55, 20.304], [0.02, 9.513, 23.874], [3.899, 2.5, 22.375], [4.485, 2.391, 20.236], [6.688, 6.059, 19.999], [1.975, 3.706, 19.352], [2.152, 7.682, 14.039], [2.043, 5.024, 17.009], [6.56, 4.249, 23.481], [8.328, 2.712, 18.424], [9.157, 9.505, 22.393], [2.789, 7.752, 22.098], [5.52, 4.115, 19.744], [4.134, 9.615, 20.137], [0.6, 6.746, 15.155], [2.407, 5.82, 12.691], [9.454, 10.058, 11.966], [6.439, 7.292, 17.783], [6.389, 0.579, 15.613], [2.064, 3.265, 11.861], [4.798, 3.824, 12.438], [2.952, 5.804, 18.613], [3.021, 9.707, 18.494], [5.934, 6.271, 15.109], [8.364, 0.716, 16.009], [9.421, 7.531, 15.877], [9.017, 5.584, 16.28], [6.083, 1.23, 18.046], [1.184, 1.065, 13.016], [4.471, 5.776, 11.929], [0.341, 4.684, 15.944], [3.808, 7.675, 18.243], [8.001, 1.093, 12.286], [4.478, 9.842, 17.045], [4.776, 9.99, 12.175], [6.664, 9.4, 19.889], [0.954, 4.093, 14.17], [3.339, 7.18, 15.49]]}, "structure_after_r2SCAN": {"cell_angstrom": [10.5, 10.5, 29.0], "elements": "O Si O O O O O O Si Si O O O Si O O O Si O O Si O O O Si Si O Si Si Si Si O O O O O O Si Si O Si O Si O O O O O Si Si O O O Si O O O Si O O Si O Si O O Si Si O O O O O Hf O O O Hf O O O O O O O O O Hf O Hf O O O O O O O Hf O O O O O Hf O Hf O O O Hf O Hf Hf Hf O O O Hf O Hf Hf O O O Hf Hf O Hf O Hf O O Hf O O O Hf O Hf Hf Hf O Hf O O O O O O O O Sn Sn O Sn Sn O O O Tm Sn O Tm O Sn O O O", "tags": "11000011000111110101000110110001100010001001010111000100100101010110100021211122221122221212212211122111121222221212111121122122212211111212211111111111111111111111111", "positions_angstrom": [[8.671, 2.915, 11.638], [0.648, 1.388, 9.145], [7.84, 9.416, 5.552], [8.157, 5.403, 7.341], [1.144, 0.239, 5.799], [3.814, 4.537, 5.539], [7.059, 8.442, 9.888], [6.998, 0.743, 9.54], [5.002, 1.686, 6.074], [2.759, 5.348, 6.502], [5.724, 2.92, 5.328], [5.94, 1.248, 12.458], [4.872, 9.808, 10.186], [2.064, 1.587, 11.73], [8.752, 7.491, 11.677], [6.902, 9.452, 12.215], [7.448, 3.324, 8.85], [1.486, 4.442, 12.621], [1.737, 1.59, 7.921], [3.678, 1.229, 11.877], [8.158, 5.497, 5.714], [0.932, 2.723, 5.601], [3.029, 6.828, 5.92], [9.185, 4.896, 9.772], [9.996, 8.506, 11.549], [9.995, 9.21, 8.604], [10.264, 8.479, 9.989], [9.742, 3.781, 10.835], [6.322, 9.556, 6.118], [4.019, 7.942, 6.536], [8.679, 4.283, 8.392], [0.948, 2.67, 16.531], [0.158, 4.742, 11.758], [1.177, 5.092, 6.401], [6.14, 9.698, 7.736], [0.122, 8.522, 5.556], [3.774, 8.388, 12.671], [4.744, 5.787, 8.398], [5.435, 4.437, 5.783], [9.903, 0.354, 8.654], [7.283, 8.059, 11.452], [5.652, 0.36, 5.458], [0.051, 3.935, 6.179], [6.41, 6.974, 12.395], [9.838, 3.474, 7.573], [5.278, 2.556, 10.163], [8.956, 8.503, 7.592], [1.573, 0.825, 10.381], [5.31, 0.606, 16.53], [6.31, 2.165, 8.97], [4.578, 7.365, 7.973], [5.369, 8.294, 5.704], [9.338, 4.465, 5.225], [6.768, 7.212, 14.069], [8.583, 6.984, 5.314], [2.973, 9.179, 6.446], [0.052, 2.703, 9.88], [1.333, 9.26, 6.403], [5.412, 1.902, 7.62], [5.087, 5.704, 9.949], [9.041, 8.372, 5.97], [2.166, 0.785, 18.417], [1.845, 1.586, 6.301], [8.341, 2.388, 16.409], [5.596, 4.886, 7.345], [4.96, 2.358, 11.739], [6.233, 9.768, 9.327], [3.397, 1.702, 5.892], [5.93, 8.504, 14.62], [3.217, 5.222, 8.085], [0.969, 8.95, 7.959], [6.674, 5.241, 5.084], [6.782, 7.533, 23.379], [4.08, 1.616, 16.315], [0.238, 5.794, 23.752], [4.336, 5.711, 20.128], [2.709, 2.658, 17.411], [1.369, 8.949, 18.898], [2.68, 9.29, 23.799], [5.485, 9.282, 23.748], [2.998, 4.035, 21.975], [0.279, 4.046, 21.789], [10.013, 2.245, 19.998], [9.489, 5.861, 20.13], [2.68, 5.784, 23.793], [8.254, 0.536, 21.988], [6.78, 0.533, 23.375], [7.926, 9.286, 23.805], [0.446, 4.195, 19.766], [0.285, 0.537, 21.792], [9.638, 9.384, 15.64], [0.23, 2.297, 23.743], [3.004, 0.535, 21.984], [9.169, 0.9, 14.133], [5.535, 7.527, 21.79], [8.257, 7.54, 21.994], [5.762, 7.534, 19.585], [1.454, 6.068, 19.452], [7.092, 4.024, 18.162], [5.528, 4.032, 21.783], [2.674, 2.289, 23.794], [0.643, 8.271, 12.659], [0.267, 0.372, 19.414], [8.338, 7.419, 14.248], [6.08, 0.538, 19.841], [0.287, 7.551, 21.799], [4.376, 4.053, 18.055], [8.251, 4.041, 21.982], [4.118, 5.784, 22.266], [7.921, 2.286, 23.794], [9.369, 5.79, 22.278], [1.53, 4.038, 23.372], [0.261, 10.102, 13.811], [5.534, 0.529, 21.788], [7.231, 2.197, 19.959], [5.483, 5.778, 23.744], [5.147, 7.482, 16.163], [9.382, 0.577, 18.019], [10.556, 7.584, 19.61], [8.137, 5.732, 18.318], [5.479, 2.285, 23.741], [9.668, 4.167, 18.263], [9.5, 7.372, 17.894], [1.536, 7.54, 23.382], [1.531, 0.539, 23.377], [1.766, 9.287, 14.793], [4.12, 9.286, 22.271], [7.926, 5.783, 23.803], [9.364, 2.29, 22.269], [9.712, 9.337, 20.19], [0.236, 9.298, 23.763], [4.115, 2.286, 22.264], [4.615, 2.183, 20.142], [6.872, 5.873, 19.905], [2.114, 3.453, 19.214], [2.27, 7.581, 13.986], [2.197, 4.816, 16.898], [6.776, 4.034, 23.371], [8.493, 2.525, 18.346], [9.373, 9.29, 22.283], [3.005, 7.538, 21.987], [5.673, 3.871, 19.636], [4.3, 9.44, 19.991], [0.745, 6.607, 15.109], [2.492, 5.745, 12.642], [9.583, 10.019, 11.977], [6.598, 7.067, 17.664], [6.51, 0.386, 15.472], [2.157, 3.202, 11.76], [4.854, 3.753, 12.456], [3.124, 5.572, 18.496], [3.178, 9.487, 18.342], [6.075, 6.068, 14.952], [8.465, 0.525, 15.956], [9.556, 7.369, 15.806], [9.156, 5.414, 16.189], [6.073, 0.962, 17.913], [1.328, 1.008, 13.004], [4.576, 5.731, 11.94], [0.477, 4.526, 15.853], [3.969, 7.458, 18.139], [8.099, 1.047, 12.308], [4.563, 9.601, 16.841], [4.888, 9.916, 12.17], [6.832, 9.172, 19.742], [1.098, 3.958, 14.087], [3.476, 6.971, 15.378]]}, "notes_on_the_results": {"known_limit": "Where our DFT code holds a lanthanide's 4f shell in the core, it uses pslibrary's PAW files with an added f projector. That projector was set by agreement with VASP, so a repeat in VASP isn't wholly independent. "}, "run_times": ["melt and quench of 2 cells with the learned potential PET-MAD, 64 runs (167 atoms): 2,134 to 5,450 s each on 4 vCPUs (AMD EPYC, Intel Xeon).", "r²SCAN relaxation in our DFT code, 127 runs (167 atoms): 148 to 1,973 s each on 16 vCPUs (AMD EPYC, Intel Xeon).", "HSE06 single point in our DFT code, 4 runs (167 atoms): 492 to 807 s each on 16 vCPUs (AMD EPYC)."]}